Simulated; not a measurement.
{"formula": "NbCo2", "space_group": "I4_1/amd", "property": "relaxed structure and ground state", "method": {"name": "B3LYP", "program": "dft", "in_general": "The crystal is relaxed with density functional theory in a plane-wave PAW code, using B3LYP, a hybrid functional that was fitted to molecules, with a fifth of exact exchange, with spin. DFT starts from a learned potential's guess (PET-MAD or PET-OMat) where that lies near the starting structure, and from the starting structure too where the guess goes far. A few collinear magnetic orders are tried wherever a moment survives, and the relaxation keeps the starting symmetry unless such an order lowers it. All this is at 0 K, for perfectly ordered crystals, without zero-point energy, spin–orbit coupling, a Hubbard U or long-range dispersion forces. Here r²SCAN relaxes each crystal first and searches its magnetic orders. B3LYP then relaxes it again on a coarser k-mesh, and its energy is corrected to the usual mesh by the change that r²SCAN shows between the two. In HSE06, where we tested it, that leaves an error of about 2 meV per atom in an insulator, and up to 20 in a metal. Where both functionals give a crystal no moments and a gap of over 0.15 eV, and r²SCAN shows that the coarser mesh displaces its structure, that is corrected in the same way.", "caveats": ["In a magnetic alloy or element, B3LYP has several states of the d orbitals, and one of lower symmetry may lie below this one. In our tests in HSE06 one did in four of eight such metals, by 0.04 to 0.21 eV per atom. Opposed spins can themselves lower the symmetry and reach such a state, so the difference between the two orders may be off by as much.", "The hcp Co that was compared keeps the crystal's symmetry. In our tests in HSE06, a state of its d orbitals with lower symmetry lay up to 0.11 eV per atom below that, though still above fcc Co."]}, "notes": ["In a magnetic alloy or element, B3LYP has several states of the d orbitals, and one of lower symmetry may lie below this one. In our tests in HSE06 one did in four of eight such metals, by 0.04 to 0.21 eV per atom. Opposed spins can themselves lower the symmetry and reach such a state, so the difference between the two orders may be off by as much.", "B3LYP began from r²SCAN's result, and ran on a coarser k-mesh. Its energy is corrected to the usual mesh by the change that r²SCAN shows between the two, which in a metal leaves it uncertain by 5 to 20 meV per atom.", "The hcp Co that was compared keeps the crystal's symmetry. In our tests in HSE06, a state of its d orbitals with lower symmetry lay up to 0.11 eV per atom below that, though still above fcc Co."], "values": {"volume_Å3_per_atom": 14.02, "density_g_per_cm3": 8.32, "formation_energy_eV_per_atom": 0.021, "band_gap_eV": 0.0, "magnetic_order": "antiferromagnetic", "net_spin_moment_μB_per_formula_unit": 0.0, "largest_atomic_spin_moment_μB": 1.86}, "structure": {"origin_choice": 2, "cell": {"a": 4.696, "c": 7.627}, "sites": [["Nb", "4a", 0, 0.75, 0.125], ["Co", "8d", 0, 0, 0.5]], "relaxed_in": "B3LYP", "starting_structure": "a measured one from the Crystallography Open Database", "before_relaxation": {"space_group": "Fd-3m", "origin_choice": 2, "cell": {"a": 6.774}, "sites": [["Nb", "8a", 0.125, 0.125, 0.125], ["Co", "16d", 0.5, 0.5, 0.5]]}}, "measured": ["Measured at an unlisted temperature, in space group Fd-3m: a = 6.774 Å (Pargeter and Hume-Rothery, Journal of the Less-Common Metals 12, 366, 1967; COD 1525052). The relaxed volume is 8.2% larger. The relaxed crystal is less symmetric than the measured one: its cell's shape differs by strains of up to 9.2%."], "notes_on_the_results": {"notes": ["Relaxed NbCo₂: space group I4_1/amd, 6 atoms in the primitive cell, 14.02 Å³ per atom, 8.32 g/cm³", "The crystal began in space group Fd-3m with 6 atoms in the primitive cell, and lost some of that symmetry.", "Neighbours: Nb has 12 Co (8 at 2.79 and 4 at 3.09 Å) and 4 Nb at 3.02 Å. Co has 6 Co (2 at 2.35 and 4 at 2.53 Å) and 6 Nb (4 at 2.79 and 2 at 3.09 Å) [icosahedron].", "Formation energy: 0.021 eV per atom, from bcc Nb (space group Im-3m) and ferromagnetic fcc Co (space group Fm-3m; B3LYP puts this form 191 meV per atom lower than hcp Co).", "Magnetism: undecided, since B3LYP can't rank its best parallel and opposed orders. The results here are for the one that is antiferromagnetic, with no net moment. Spins are parallel out to 2.35 Å, and opposed in all of the Co–Co pairs at 2.53 Å. The spins form alternating (001) layers, 1.9 Å apart. The moments within atomic spheres, whose radii are about 0.4 of each atom's shortest bond and so grow with it, are Co ±1.86 μB. r²SCAN searched the magnetic orders from six collinear starts, and its best with opposed spins was then relaxed in B3LYP, as were parallel spins. In B3LYP it lies 27 meV per Co below them, give or take 30 on these k-meshes, which is too little to rank them. The order that can't be ranked against this one has a net moment. In r²SCAN itself, the best order with opposed spins lies 67 meV per Co above parallel spins.", "r²SCAN had relaxed the crystal to 12.97 Å³ per atom.", "Band gap (B3LYP): none, so it is a metal."]}, "run_times": {"this_calculation": ["r²SCAN single point, 15 runs: from 3 s (6 atoms, 432 k-points, light settings) to 37 s (12 atoms, 784 k-points, spin-polarised) on 4 vCPUs, summing to 3.5 min.", "r²SCAN relaxation, 2 runs (spin-polarised): 6 s (6 atoms, 8×8×8 k-mesh, 5 steps) and 75 s (12 atoms, 256 k-points, 7 steps) on 4 vCPUs.", "r²SCAN relaxation (6 atoms, 8×8×8 k-mesh, spin-polarised, 8 steps): 12 s on 16 vCPUs (AMD EPYC).", "B3LYP single point, 6 runs (6 atoms, 6×6×6 k-mesh, spin-polarised): 99 s to 8.0 min each on 16 vCPUs (AMD EPYC), summing to 27 min.", "B3LYP relaxation, 3 runs (6 atoms, spin-polarised): from 2.1 min (6×6×6 k-mesh, 4 steps) to 20 min (6×6×6 k-mesh, 8 steps) on 16 vCPUs, summing to 25 min.", "Together these used 14 vCPU-hours."]}}